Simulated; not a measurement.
{"what": "The passage of one He atom from the gas through monolayer 1H-MoSe₂ with one Mo vacancy.", "series": ["Gases through monolayer 1H-MoSe₂ with one Mo vacancy (the gas changes)", "He through openings in monolayer 1H-MoSe₂ (the opening changes)", "He through sheets with one metal vacancy (the sheet changes)"], "method": "Plane-wave PAW DFT in VASP 6.6.1, with Gaussian smearing of 0.01 eV, and a correction of the energy for the cell's dipole. Structures, and every value that names no other method, are from r²SCAN+rVV10 on Γ alone, at its own lattice constant. Structures, paths and vibrations are on quicker settings (450 eV, coarser grids and softer datasets), and the values under energies are single points at 500 eV. At each minimum and top the next lower total moment was tried too. So was the next higher, if the free guest and the empty sheet have that much, if moments were opposed, or if the gap for turning a spin was under 1.2 eV. Where a low-lying state had two or more unpaired electrons on separate atoms, one start with those opposed was tried as well. The values of HSE06+D3(BJ), rev-vdW-DF2, RPBE+D3(0) are single points at those structures, from r²SCAN+rVV10's lowest spin state and any of another total within 0.4 eV, and not their own minima or saddles. HSE06's coarse exchange grid moves a helium atom's energy with its place, so each of its values counts from the lone atom at that same place. D3 is added by the library dftd3, with no three-body term. Each value under energies includes the change that r²SCAN+rVV10 gave on a shifted 2×2 k-mesh. The periodic cell is neutral, with one guest, and the sheet free-standing, with no substrate or field. Spin is collinear, with no spin–orbit coupling. Energies are static, with no zero-point or thermal terms, except where they say so.", "search": "The learned potential PET-MAD-S 1.6 proposed the structures. It relaxed the gas from 36 random places and turns within the sheet, each at a fixed height and within 2.1 Å of the defect's middle, and from ten above it. From 3 of the lowest of those in which the gas and the sheet stayed whole, it pulled the gas out to both sides, which gave 3 whole ways through. r²SCAN+rVV10 followed the lowest from end to end, by our own optimiser: each image was relaxed across the path, with a spring to its proposed place, and the saddles of any highest humps were then converged with no spring. A saddle's order was tested only in the gas's own vibrations. Minima were relaxed in r²SCAN+rVV10 with every atom free and the cell fixed. No way was tried on which the gas comes out in pieces or changes atoms with the sheet, and reactions weren't searched for, so a lower route or minimum may exist.", "lab_check": "This kind missed four of its five marks against measurements, in r²SCAN+rVV10, one of them only for want of two rates. The barriers out of bilayer silica's cage for Ar, Kr and Xe are 1% under, 11% over and 22% over those that we infer from release temperatures on Ru (Zhong et al., Adv. Funct. Mater. 29, 1806583), so their rise from Ar to Xe is 57% too steep. Ten wells on graphene are 19% deeper in all than values scaled from graphite's, and neon's twice as deep. Three wells' heights are within 4%. Of twelve measured limits on rates through perfect sheets, ten are met, and for two we have no rate. We found no measured barrier for a known vacancy, boundary or hole, so those are unchecked.", "known_errors": "The search can miss a lower path or minimum. Eight random cases were searched again, harder and from another seed: seven gave the same within 2 meV, and one a top 16% higher. In cells 1.8 times as large, three cases on graphene and h-BN had tops and wells within 7%. The other functionals are at the main one's lattice constant, so part of their spread is strain. In graphene and h-BN, RPBE gains about 0.8 eV for each Å by which the sheet's bonds lengthen in all, which can be most of a low barrier, and rev-vdW-DF2 a third of that. On the chalcogenides that turns the relaxations' noise into up to 0.01 eV, or all of helium's well. ", "definitions": "Energies count from the free, relaxed gas and the empty sheet, unless they say otherwise. The path runs from above the sheet to below it. A height is that of the gas's centre of mass over the sheet's middle plane, as that lies about the opening. A well is a minimum in which the gas is whole, and none of its atoms lies within 1.2 times their covalent radii's sum of one of the sheet's. A minimum that fails that test counts as bonded, but for a noble gas's. The energy that is simply called the well's is that of the lowest before the path's first hump, or where the faces are alike, of any deeper one after its last, whose mirror image would come first. One within the opening is any between the first and last humps, and can lie outside the sheet. The contacts are the shortest, and the tightest for the atoms' covalent radii, and needn't be whole shells. An element's widening is the mean move, away from the gas and within the sheet's plane, of its atom that is nearest to the gas and any up to 0.3 Å further.", "empty_sheet": {"cell": "Mo26Se54", "lattice_constant_A": 3.308, "faces_are_alike": true, "widest_straight_channel_radius_to_the_nuclei_A": 1.9, "cell_moment_muB": {"r²SCAN+rVV10": 4.0, "HSE06+D3(BJ)": 4.0, "rev-vdW-DF2": 4.0, "RPBE+D3(0)": 4.0}, "largest_opposed_moments_in_the_atoms'_spheres_muB": {"HSE06+D3(BJ)": [0.4, -0.15]}, "gap_between_the_cells_levels_at_Γ_eV": {"r²SCAN+rVV10": 0.37, "HSE06+D3(BJ)": 0.84}, "about": "It was relaxed from the lowest form that an earlier search, in our DFT code, had found from starts near the plain cut. One whose atoms have hopped to other sites could be lower.", "largest_move_as_the_opening_relaxed_A": 0.12}, "free_gas": {"moment_muB": 0}, "outcome": "In r²SCAN+rVV10 the cell's moment at the top isn't that of the empty sheet and the free gas, so the top and any rate assume that the spin changes freely on the way.", "energies": {"top_over_the_free_gas_eV": {"r²SCAN+rVV10": 1.56, "HSE06+D3(BJ)": 1.64, "rev-vdW-DF2": 1.37, "RPBE+D3(0)": 1.55}, "well_over_the_free_gas_eV": {"r²SCAN+rVV10": -0.009, "HSE06+D3(BJ)": -0.021, "rev-vdW-DF2": -0.015, "RPBE+D3(0)": -0.021}, "well_within_the_opening_over_the_free_gas_eV": {"r²SCAN+rVV10": 0.82, "HSE06+D3(BJ)": 0.95, "rev-vdW-DF2": 0.75, "RPBE+D3(0)": 0.81}, "top_over_the_well_eV": {"r²SCAN+rVV10": 1.57, "HSE06+D3(BJ)": 1.66, "rev-vdW-DF2": 1.38, "RPBE+D3(0)": 1.57}, "top_over_the_well_within_the_opening_eV": {"r²SCAN+rVV10": 0.74, "HSE06+D3(BJ)": 0.69, "rev-vdW-DF2": 0.62, "RPBE+D3(0)": 0.74}}, "agreement": {"top_over_the_free_gas": "The 4 functionals span 0.27 eV (17% of r²SCAN+rVV10's value), and agree on the sign.", "well_over_the_free_gas": "The 4 functionals span 0.012 eV, and agree on the sign."}, "with_tighter_settings": {"about": "r²SCAN+rVV10's energies over the free guest and the empty sheet, in eV, repeated at 600 eV with a finer grid and most metals' harder datasets, both without the finer k-mesh.", "well_before_the_top": {"usual": -0.009, "tighter": -0.008}, "top_of_the_path": {"usual": 1.474, "tighter": 1.478}, "well_within_the_opening": {"usual": 0.74, "tighter": 0.747}}, "the_gas's_vibrations_per_cm": {"about": "Harmonic, with the sheet held still, and negative where imaginary. Those under about 100 are within the noise.", "at_the_top": [523, 542], "along_the_path": -251}, "what_zero_point_energy_would_add_to_the_top_eV": 0.066, "rates": {"about": "Passages a second through one opening, from the gas at 1 bar, by harmonic transition-state theory with no tunnelling: the prefactor times exp(−top/kT). The prefactor has the ideal gas's free energy, and its vibrations and zero-point energy, free and at the top, with the sheet held still and soft or imaginary modes taken as at least 50 cm⁻¹. It counts one saddle, however many alike there are, and assumes that the opening is empty, so it's rough, by a factor of ten or more. A method whose rate would exceed that at which the gas arrives at the channel is left out.", "at_25_C": {"the_gas's_entropy_J_per_mol_K": 126, "log10_of_arrivals_per_s": 8.9, "log10_of_the_prefactor_per_s": 6.2, "log10_of_the_rate_per_s": {"r²SCAN+rVV10": -20.1, "HSE06+D3(BJ)": -21.5, "rev-vdW-DF2": -16.9, "RPBE+D3(0)": -20.0}, "spread_in_decades": 4.6}, "at_400_C": {"the_gas's_entropy_J_per_mol_K": 143, "log10_of_arrivals_per_s": 8.8, "log10_of_the_prefactor_per_s": 6.6, "log10_of_the_rate_per_s": {"r²SCAN+rVV10": -5.1, "HSE06+D3(BJ)": -5.7, "rev-vdW-DF2": -3.7, "RPBE+D3(0)": -5.0}, "spread_in_decades": 2.0}}, "well_before_the_top": {"height_A": 5.06, "from_the_axis_A": 0.25, "closest_contacts_A": ["He to Se 3.83", "He to Se 3.93", "He to Se 4.08"], "bader_charge_e": 0.0, "largest_move_of_a_sheet_atom_A": 0.0, "cell_moment_muB": {"r²SCAN+rVV10": 4.0, "HSE06+D3(BJ)": 4.0, "rev-vdW-DF2": 4.0, "RPBE+D3(0)": 4.0}, "largest_opposed_moments_in_the_atoms'_spheres_muB": {"HSE06+D3(BJ)": [0.4, -0.16]}, "gap_between_the_cells_levels_at_Γ_eV": {"r²SCAN+rVV10": 0.36, "HSE06+D3(BJ)": 0.84}}, "well_within_the_opening": {"height_A": 0.0, "from_the_axis_A": 0.0, "closest_contacts_A": ["He to Se 2.63", "He to Se 2.63", "He to Se 2.63", "He to Se 2.63", "He to Se 2.63", "He to Se 2.64"], "bader_charge_e": -0.07, "widening_A": {"Se": 0.15}, "largest_move_of_a_sheet_atom_A": 0.23, "cell_moment_muB": 0, "gap_between_the_cells_levels_at_Γ_eV": {"r²SCAN+rVV10": 0.34, "HSE06+D3(BJ)": 0.67}}, "top_of_the_path": {"height_A": -1.67, "from_the_axis_A": 0.01, "closest_contacts_A": ["He to Se 2.32", "He to Se 2.32", "He to Se 2.32"], "bader_charge_e": -0.05, "widening_A": {"Se": 0.45}, "largest_move_of_a_sheet_atom_A": 0.58, "cell_moment_muB": 0, "gap_between_the_cells_levels_at_Γ_eV": {"r²SCAN+rVV10": 0.45, "HSE06+D3(BJ)": 0.76}, "energy_of_deforming_the_sheet_alone_eV": 0.63}, "path": {"about": "In r²SCAN+rVV10 on the quicker settings and the coarser mesh, with the smearing's entropy. Here energies count from the first image, in which the gas is already near the sheet, at about +0.00 eV from the free gas. The images include the saddles that were climbed. The others are only roughly relaxed, on springs, and can lie a few per cent over those. Of two humps that mirror each other only one was climbed. ", "images_height_A": [4.59, 4.07, 3.55, 3.04, 2.55, 2.04, 1.52, 0.99, 0.47, -0.01, -0.48, -0.99, -1.67, -2.04, -2.55, -3.04, -3.55, -4.07, -4.59], "images_eV": [0.0, 0.04, 0.21, 0.65, 1.2, 1.43, 1.48, 1.28, 0.94, 0.83, 0.95, 1.29, 1.49, 1.43, 1.2, 0.66, 0.21, 0.04, 0.0], "images_cell_moment_muB": [4.0, 4.0, 4.0, 4.0, 2.0, 0.0, 0.0, 0.0, 0.0, 2.0, 0.0, 0.0, 0.0, 0.0, 2.0, 4.0, 4.0, 4.0, 4.0], "saddles": [{"height_A": -1.67, "eV": 1.49}]}, "structures": {"about": "Cartesian positions in Å, from r²SCAN+rVV10, of the guest and then of 24 of the sheet's atoms about its way.", "cell": [[14.884, 8.593, 0.0], [-14.884, 8.593, 0.0], [0.0, 0.0, 17.0]], "empty": ["Mo 3.31 0.02 0.00", "Se 4.95 -0.96 1.66", "Se 4.95 -0.96 -1.66", "Se -3.26 1.88 1.64", "Se -3.26 1.88 -1.64", "Se 1.57 -0.91 1.59", "Se 1.57 -0.91 -1.59", "Mo -1.61 2.92 0.00", "Se 0.03 1.91 1.59", "Se 0.03 1.91 -1.59", "Mo 1.70 2.92 0.00", "Se 3.31 1.91 1.67", "Se 3.31 1.91 -1.66", "Mo -1.68 -2.93 0.00", "Se 0.00 -3.82 1.66", "Se 0.00 -3.82 -1.66", "Mo 1.64 -2.88 0.00", "Se 3.30 -3.80 1.66", "Se 3.30 -3.80 -1.66", "Se -4.98 -0.98 1.67", "Se -4.98 -0.98 -1.67", "Mo -3.33 -0.07 0.00", "Se -1.64 -0.98 1.59", "Se -1.64 -0.98 -1.59"], "well_before_the_top": ["He 0.24 0.06 5.06", "Mo 3.31 0.01 0.00", "Se 4.95 -0.96 1.66", "Se 4.95 -0.96 -1.66", "Se -3.26 1.88 1.64", "Se -3.26 1.88 -1.64", "Se 1.57 -0.91 1.60", "Se 1.57 -0.91 -1.59", "Mo -1.61 2.92 0.00", "Se 0.03 1.91 1.59", "Se 0.03 1.91 -1.59", "Mo 1.69 2.92 0.00", "Se 3.31 1.91 1.66", "Se 3.31 1.91 -1.66", "Mo -1.68 -2.93 0.00", "Se 0.00 -3.82 1.66", "Se 0.00 -3.82 -1.66", "Mo 1.64 -2.88 0.00", "Se 3.30 -3.81 1.66", "Se 3.30 -3.81 -1.66", "Se -4.98 -0.98 1.67", "Se -4.98 -0.98 -1.67", "Mo -3.33 -0.07 0.00", "Se -1.64 -0.98 1.59", "Se -1.64 -0.98 -1.59"], "well_within_the_opening": ["He 0.00 0.00 0.00", "Mo 3.34 -0.05 0.00", "Se 5.01 -0.97 1.66", "Se 5.01 -0.97 -1.66", "Se -3.27 1.89 1.65", "Se -3.27 1.89 -1.65", "Se 1.76 -1.02 1.68", "Se 1.76 -1.02 -1.68", "Mo -1.63 2.91 0.00", "Se 0.00 2.03 1.68", "Se 0.00 2.03 -1.68", "Mo 1.62 2.91 0.00", "Se 3.27 1.89 1.64", "Se 3.27 1.89 -1.65", "Mo -1.71 -2.86 0.00", "Se 0.00 -3.78 1.64", "Se 0.00 -3.78 -1.64", "Mo 1.71 -2.86 0.00", "Se 3.35 -3.85 1.66", "Se 3.35 -3.85 -1.66", "Se -5.01 -0.97 1.66", "Se -5.01 -0.97 -1.66", "Mo -3.34 -0.05 0.00", "Se -1.76 -1.02 1.68", "Se -1.76 -1.02 -1.68"], "top_of_the_path": ["He 0.01 -0.01 -1.82", "Mo 3.37 -0.05 -0.08", "Se 4.96 -0.96 1.66", "Se 5.09 -1.00 -1.66", "Se -3.24 1.87 1.59", "Se -3.31 1.91 -1.70", "Se 1.62 -0.93 1.47", "Se 2.02 -1.16 -1.86", "Mo -1.64 2.94 -0.08", "Se 0.00 1.86 1.47", "Se 0.00 2.32 -1.86", "Mo 1.64 2.94 -0.08", "Se 3.24 1.87 1.59", "Se 3.31 1.91 -1.70", "Mo -1.73 -2.89 -0.08", "Se 0.00 -3.74 1.59", "Se 0.00 -3.82 -1.70", "Mo 1.73 -2.89 -0.08", "Se 3.31 -3.82 1.66", "Se 3.40 -3.91 -1.66", "Se -4.96 -0.96 1.66", "Se -5.08 -0.99 -1.66", "Mo -3.37 -0.05 -0.08", "Se -1.62 -0.93 1.47", "Se -2.01 -1.16 -1.86"]}, "run_times": ["r²SCAN+rVV10 relaxations of the perfect sheet's unit in VASP, at eight lattice constants (3 atoms): 997 s on 32 vCPUs (AMD EPYC).", "r²SCAN+rVV10 relaxation in VASP, with any trials of other spin states, 5 runs (80 to 81 atoms): 5,279 to 15,499 s each on 32 vCPUs (AMD EPYC, Intel Xeon).", "a search for resting places and paths, by the learned potential PET-MAD-S 1.6 (81 atoms): 334 s on 8 vCPUs (AMD EPYC).", "r²SCAN+rVV10 relaxation of one image across its path, in VASP, 19 runs (81 atoms): 1,413 to 8,325 s each on 16 vCPUs (AMD EPYC, Intel Xeon).", "r²SCAN+rVV10 search for a saddle in VASP, with the guest's vibrations and any trials of other spin states there (81 atoms): 5,953 s on 32 vCPUs (Intel Xeon).", "single points in VASP, with any trials of other spin states, by r²SCAN+rVV10, rev-vdW-DF2, RPBE+D3(0), 4 runs (80 to 81 atoms): 11,566 to 35,697 s each on 16 vCPUs (AMD EPYC, Intel Xeon).", "single points in VASP, with any trials of other spin states, by r²SCAN+rVV10, HSE06+D3(BJ), 4 runs (80 to 81 atoms): 11,358 to 25,499 s each on 32 vCPUs (AMD EPYC, Intel Xeon).", "single points in VASP, with any trials of other spin states, by r²SCAN+rVV10, 5 runs (1 to 81 atoms): 150 to 11,770 s each on 32 vCPUs (AMD EPYC, Intel Xeon).", "single points in VASP, with any trials of other spin states, by r²SCAN+rVV10, HSE06+D3(BJ), 4 runs (1 atoms): 130 to 228 s each on 8 vCPUs (AMD EPYC).", "single points in VASP, with any trials of other spin states, by r²SCAN+rVV10 (80 atoms): 8,049 s on 16 vCPUs (AMD EPYC).", "single points in VASP, with any trials of other spin states, by r²SCAN+rVV10, rev-vdW-DF2, RPBE+D3(0) (1 atoms): 291 s on 8 vCPUs (AMD EPYC).", "single points in VASP, with any trials of other spin states, by r²SCAN+rVV10 (1 atoms): 49 s on 8 vCPUs (AMD EPYC)."]}